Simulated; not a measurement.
{"material": "amorphous C₆₁B₁₉H₁₂N₈ at 2.647 g/cm³", "family": "covalent amorphous films", "design": {"base": "C", "second": "N", "second_percent": 8, "third": "B", "third_percent": 19, "fourth": "H", "fourth_percent": 12, "packing": 85}, "nominal_atomic_percent": {"B": 19.0, "C": 61.0, "H": 12.0, "N": 8.0}, "method": "One cell of this glass, which learned potentials quenched from the melt and DFT then relaxed. One cell's values scatter about the glass's. Springs hindered gas molecules from forming while it was hot, and where there is Si they also hinder any O from bonding to C or H. The density is an input. So fast a quench leaves far more dangling bonds than a real film has, and the composition may really crystallise or unmix. VASP then calculated the cells in r²SCAN+rVV10 at one k-point, without spin. A cell counts as relaxed if no force is over 0.15 eV/Å. A learned potential proposes how the ions follow a strain or a field, and directions in which it slides are pinned. That can leave one cell's modulus a fifth too high. The moduli are Voigt's averages, an upper bound. Neighbours are counted within 0.4 Å of the sum of their covalent radii but not across four-membered rings, and their means are over the atoms other than hydrogen. The mean bond length averages each kind of bond's median, and leaves out bonds to hydrogen. The formation energy is from the elements' crystals and molecules, whose runs had their own cutoff and k-meshes, with no correction. The electrons' responses are plain r²SCAN's. The spectrum is of independent electrons on a finer mesh, with the empty bands raised by HSE06's shift. The index is at 633 nm, from ε∞ in a finite field, with that spectrum's dispersion. A defect's absorption can pull a cell's index below √ε∞.", "check_against_measurements": {"summary": "Against measurements on deposited films, at their measured densities, this method's mean error, and its root-mean-square error in a change, were: Young's modulus 15% high and 31% (9 cases, and 4 with no value); index 31% high and 76% (10 cases, and 7 with no value); dielectric constant κ 4% low and 23% (13 cases, and 1 with no value). Over amorphous materials of all sorts, they were 1% high and 2% for 50 bond lengths, and 1% high and 13% for 53 coordination numbers. The index did no better than predicting no change. No formation energy or thermal conductivity was compared.", "properties": {"Young's modulus": {"bar": "missed, with an error in a change of 31%, against a bar of 22% and 143% for predicting no change", "least_change_taken_as_resolved": "37%"}, "dielectric constant κ": {"bar": "missed, with an error in a change of 23%, against a bar of 15% and 40% for predicting no change", "least_change_taken_as_resolved": "27%"}, "mean bond length": {"bar": "missed, with an error in a change of 2.7% among films, against a bar of 2% and 22% for predicting no change", "least_change_taken_as_resolved": "4%"}, "mean coordination number": {"bar": "missed, with an error in a change of 13% (15% among films), against a bar of 10% and 69% for predicting no change", "least_change_taken_as_resolved": "17%"}}, "failed": {"refractive index": "an error in a change of 76%, against a bar of 3.5% and 18% for predicting no change"}}, "atoms_in_the_cell": {"B": 20, "C": 66, "H": 13, "N": 9}, "density_g_per_cm3": 2.647, "youngs_modulus_gpa": 387.709, "mean_coordination": 3.474, "mean_bond_length_angstrom": 1.517, "formation_energy_ev_per_atom": 0.246, "pressure_gpa": 13.083, "bulk_modulus_gpa": 257.948, "shear_modulus_gpa": 155.147, "hse06_gap_between_levels_at_gamma_ev": 0.808, "failures": ["It gave no response to a field. Its gap in r²SCAN is under 0.25 eV, which is too narrow for a finite field."], "structure_from_the_learned_potential": {"cubic_cell_side_angstrom": 8.964, "positions_angstrom": {"B": [[2.995, 2.675, 2.191], [1.671, 5.508, 7.379], [8.77, 5.123, 6.511], [7.619, 5.04, 2.062], [7.316, 3.836, 7.417], [0.064, 7.042, 4.593], [6.672, 3.286, 0.88], [2.861, 7.032, 5.889], [6.0, 5.294, 5.517], [2.548, 8.921, 3.742], [5.324, 7.291, 5.897], [5.245, 6.009, 0.745], [5.923, 6.153, 3.311], [7.3, 3.854, 5.677], [8.234, 2.666, 2.496], [7.466, 8.582, 6.915], [1.82, 6.644, 2.609], [4.242, 5.321, 4.392], [1.668, 7.743, 7.984], [0.066, 6.243, 0.013]], "C": [[7.317, 0.132, 2.342], [5.555, 3.117, 2.001], [1.146, 3.11, 8.726], [4.537, 5.0, 8.848], [4.96, 8.869, 3.814], [8.677, 8.751, 0.189], [5.716, 6.036, 6.889], [1.227, 3.092, 7.258], [4.101, 7.491, 2.142], [4.07, 3.843, 0.426], [6.193, 8.701, 1.683], [5.69, 1.709, 5.315], [7.239, 0.708, 3.682], [7.226, 2.244, 3.658], [2.128, 5.131, 4.294], [1.23, 1.769, 5.01], [2.731, 7.78, 2.264], [1.145, 0.408, 4.319], [3.91, 8.201, 5.903], [8.931, 8.786, 6.433], [1.461, 4.208, 0.616], [2.31, 0.224, 2.185], [7.101, 2.406, 5.205], [1.297, 4.306, 6.467], [4.767, 6.18, 2.192], [8.108, 5.426, 7.87], [0.439, 0.918, 8.618], [6.881, 6.291, 7.816], [0.838, 0.516, 2.47], [7.8, 6.359, 1.186], [3.938, 5.015, 2.739], [6.559, 6.723, 0.27], [0.331, 6.662, 3.069], [4.485, 2.683, 7.256], [4.547, 3.895, 6.604], [4.0, 2.652, 8.583], [4.966, 2.73, 4.425], [5.894, 2.747, 3.247], [7.278, 0.014, 8.461], [6.093, 0.373, 4.619], [5.05, 8.545, 2.449], [0.75, 1.968, 0.458], [1.362, 2.924, 4.279], [3.526, 0.374, 8.139], [4.167, 3.693, 1.936], [0.567, 1.919, 2.024], [0.399, 8.414, 5.153], [6.509, 8.296, 5.684], [3.178, 1.273, 1.52], [4.115, 0.378, 6.858], [4.791, 4.023, 5.228], [1.143, 1.902, 6.491], [4.577, 5.148, 7.403], [1.704, 4.109, 2.008], [3.55, 1.421, 0.076], [8.645, 8.687, 1.774], [1.546, 4.142, 5.003], [0.621, 0.831, 7.21], [4.823, 1.527, 6.517], [2.385, 5.176, 2.797], [3.797, 8.718, 4.509], [1.531, 5.483, 8.957], [8.494, 7.262, 2.043], [1.514, 2.89, 2.778], [6.246, 8.229, 0.281], [7.536, 5.032, 4.726]], "H": [[7.368, 7.163, 7.305], [7.834, 1.786, 5.714], [2.238, 6.135, 0.499], [0.143, 5.593, 3.058], [7.043, 1.079, 8.541], [8.136, 0.45, 4.21], [4.179, 1.077, 1.949], [3.96, 2.377, 4.153], [3.58, 7.403, 8.25], [3.647, 5.662, 7.157], [8.139, 4.618, 8.611], [5.278, 8.38, 8.778], [7.178, 7.688, 5.087]], "N": [[5.375, 6.33, 4.613], [1.873, 6.811, 6.894], [7.069, 5.323, 3.382], [6.771, 3.184, 8.45], [7.928, 3.746, 1.616], [0.405, 7.626, 8.637], [2.992, 6.031, 4.873], [8.436, 5.951, 5.324], [2.95, 8.148, 8.536]]}}, "structure_relaxed_by_dft": {"cubic_cell_side_angstrom": 8.964, "positions_angstrom": {"B": [[3.024, 2.63, 2.205], [1.685, 5.526, 7.372], [8.771, 5.092, 6.508], [7.654, 5.014, 2.066], [7.389, 3.878, 7.447], [0.025, 7.051, 4.601], [6.642, 3.259, 0.819], [2.863, 7.021, 5.901], [6.039, 5.303, 5.519], [2.55, 0.103, 3.798], [5.345, 7.296, 5.913], [5.27, 5.968, 0.75], [5.938, 6.14, 3.306], [7.367, 3.828, 5.677], [8.227, 2.681, 2.502], [7.449, 8.585, 6.934], [1.841, 6.64, 2.599], [4.266, 5.349, 4.388], [1.694, 7.721, 8.007], [0.114, 6.238, 8.958]], "C": [[7.296, 0.153, 2.335], [5.535, 3.107, 1.978], [1.137, 3.11, 8.734], [4.52, 5.014, 8.846], [4.958, 8.836, 3.816], [8.654, 8.759, 0.184], [5.741, 6.037, 6.901], [1.218, 3.098, 7.277], [4.074, 7.497, 2.148], [4.022, 3.862, 0.413], [6.181, 8.725, 1.676], [5.666, 1.717, 5.303], [7.219, 0.731, 3.672], [7.215, 2.261, 3.664], [2.136, 5.132, 4.295], [1.196, 1.79, 5.014], [2.72, 7.771, 2.178], [1.129, 0.433, 4.323], [3.942, 8.172, 5.933], [8.902, 8.787, 6.434], [1.491, 4.218, 0.63], [2.321, 0.226, 2.23], [7.087, 2.4, 5.224], [1.269, 4.326, 6.469], [4.758, 6.205, 2.195], [8.117, 5.382, 7.902], [0.424, 0.929, 8.629], [6.897, 6.275, 7.842], [0.82, 0.518, 2.502], [7.792, 6.341, 1.212], [3.939, 5.017, 2.723], [6.58, 6.695, 0.291], [0.347, 6.664, 3.063], [4.445, 2.684, 7.246], [4.577, 3.908, 6.595], [3.921, 2.667, 8.558], [4.954, 2.733, 4.409], [5.881, 2.762, 3.228], [7.256, 8.953, 8.474], [6.074, 0.38, 4.63], [5.022, 8.574, 2.459], [0.753, 1.973, 0.478], [1.361, 2.939, 4.276], [3.501, 0.372, 8.139], [4.149, 3.688, 1.916], [0.576, 1.93, 2.04], [0.378, 8.43, 5.166], [6.514, 8.321, 5.69], [3.185, 1.26, 1.52], [4.084, 0.375, 6.86], [4.807, 4.03, 5.225], [1.111, 1.918, 6.499], [4.595, 5.161, 7.397], [1.671, 4.145, 2.008], [3.496, 1.425, 0.072], [8.631, 8.699, 1.783], [1.558, 4.147, 5.004], [0.598, 0.85, 7.22], [4.781, 1.533, 6.504], [2.384, 5.193, 2.799], [3.801, 8.677, 4.534], [1.567, 5.494, 8.941], [8.511, 7.249, 2.031], [1.55, 2.89, 2.775], [6.231, 8.194, 0.293], [7.531, 5.019, 4.738]], "H": [[7.434, 7.125, 7.349], [7.81, 1.761, 5.729], [2.304, 6.137, 0.46], [0.167, 5.587, 3.08], [6.992, 1.055, 8.531], [8.116, 0.478, 4.19], [4.211, 1.019, 1.91], [3.935, 2.403, 4.128], [3.624, 7.397, 8.173], [3.661, 5.656, 7.106], [8.197, 4.604, 8.694], [5.254, 8.325, 8.802], [7.226, 7.739, 5.096]], "N": [[5.412, 6.349, 4.612], [1.846, 6.838, 6.869], [7.084, 5.299, 3.374], [6.744, 3.148, 8.384], [7.898, 3.716, 1.557], [0.409, 7.635, 8.638], [3.015, 6.038, 4.865], [8.422, 5.958, 5.336], [2.994, 8.107, 8.545]]}}, "run_times": ["melt and quenches on learned NEPs in LAMMPS, and an anneal on PET-MAD-S 1.6, 6 runs (107 to 112 atoms): 5,753 to 8,659 s each on 4 vCPUs (AMD EPYC).", "r²SCAN+rVV10 relaxation in VASP, 5 runs (107 to 112 atoms): 379 to 882 s each on 16 vCPUs (AMD EPYC).", "r²SCAN response to a field in VASP, with no result, 2 runs: 38 to 42 s each on 16 vCPUs (AMD EPYC, Intel Xeon).", "r²SCAN+rVV10 elastic constants in VASP, 5 runs (107 to 112 atoms): 420 to 1,364 s each on 16 vCPUs (AMD EPYC, Intel Xeon).", "HSE06 levels in VASP, 3 runs (107 to 108 atoms): 66 to 112 s each on 16 vCPUs (AMD EPYC).", "r²SCAN optical spectrum in VASP, 3 runs (107 to 108 atoms): 232 to 399 s each on 16 vCPUs (AMD EPYC).", "r²SCAN response to a field in VASP (107 atoms): 1,896 s on 16 vCPUs (AMD EPYC).", "r²SCAN+rVV10 force constants in VASP (107 atoms): 573 s on 16 vCPUs (AMD EPYC)."]}